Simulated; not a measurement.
{"formula": "YRh", "space_group": "Pm-3m", "property": "relaxed structure and ground state", "method": {"name": "MS2", "program": "VASP 6.6.1", "in_general": "The crystal is relaxed with density functional theory in VASP, a plane-wave PAW code, using MS2, a meta-GGA functional, with spin. DFT starts from a learned potential's guess (PET-MAD or PET-OMat) where that lies near the starting structure, and from the starting structure too where the guess goes far. A few collinear magnetic orders are tried wherever a moment survives, and the relaxation keeps the starting symmetry unless such an order lowers it. All this is at 0 K, for perfectly ordered crystals, without zero-point energy, spin–orbit coupling, a Hubbard U or long-range dispersion forces. VASP gives the energies, forces and stresses, and our own optimiser moves the atoms and the cell, with the stress corrected for the finite cutoff. In our tests, runs on one structure settled in states up to 0.17 eV per atom apart, and volumes were up to 8% too small."}, "values": {"volume_Å3_per_atom": 19.81, "density_g_per_cm3": 8.04, "formation_energy_eV_per_atom": -0.764, "band_gap_eV": 0.0, "magnetic_order": "none"}, "structure": {"cell": {"a": 3.409}, "sites": [["Y", "1a", 0, 0, 0], ["Rh", "1b", 0.5, 0.5, 0.5]], "relaxed_in": "MS2", "starting_structure": "a measured one from the Crystallography Open Database", "before_relaxation": {"space_group": "Pm-3m", "cell": {"a": 3.407}, "sites": [["Y", "1a", 0, 0, 0], ["Rh", "1b", 0.5, 0.5, 0.5]]}}, "measured": ["Measured at an unlisted temperature: a = 3.407 Å (Dwight et al., Acta Crystallographica 18, 835, 1965; COD 2310893). The relaxed volume is 0.2% larger."], "notes_on_the_results": {"notes": ["Relaxed YRh: space group Pm-3m, 2 atoms in the primitive cell, 19.81 Å³ per atom, 8.04 g/cm³", "Neighbours: Y has 8 Rh at 2.95 Å and 6 Y at 3.41 Å. Rh has 8 Y at 2.95 Å and 6 Rh at 3.41 Å.", "Formation energy: −0.764 eV per atom, from hcp Y (space group P6_3/mmc, ferromagnetic in MS2, unlike the real metal) and fcc Rh (space group Fm-3m).", "Magnetism: no moments. No lower state came from starting with parallel spins. The first, coarse run had moments, which died in the relaxation.", "Band gap (MS2): none, so it is a metal. The density of states at the Fermi level, averaged over about 0.1 eV, is 0.42 per eV per atom."]}, "run_times": {"this_calculation": ["VASP, MS2 single point, 3 runs (2 atoms, light settings): from 24 s (11×11×11 k-mesh) to 65 s (11×11×11 k-mesh, spin-polarised) on 4 vCPUs, summing to 2.1 min.", "The learned potential PET-OMat, finite-difference Hessian to precondition DFT's relaxation, 3 runs (2 atoms): 7 to 9 s each on 4 vCPUs (Intel Xeon), summing to 24 s.", "VASP, MS2 relaxation, 3 runs (2 atoms, 3 steps): from 2.9 min (2,916 k-points) to 4.5 min (1,372 k-points, spin-polarised) on 4 vCPUs (AMD EPYC), summing to 12 min.", "VASP, MS2 single point with band energies (2 atoms, 1,024 k-points, bands at 118 k-points): 84 s on 4 vCPUs (AMD EPYC).", "Together these used 62 vCPU-minutes."]}}